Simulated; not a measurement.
{"formula": "WMn3B4", "space_group": "Pm", "property": "magnetic ground state among collinear orders", "method": {"name": "r²SCAN", "program": "dft", "known_error": "On metals of V to Ni other than oxides and halides in our tests, it told rightly whether a magnet has a net moment or is an antiferromagnet in 82 of 96, made strong magnets' net moments 14% too large on average, and gave moments to 13 of 22 that have no magnetic order. Its competing phases and elements may have used any of our builds. Put on one zero, their energies agreed within 0.13 meV per atom in nine of ten, but about one magnetic run in fifty ended in another state."}, "notes": ["The moments are spins alone, and a site's is that within a sphere whose radius is about 0.4 of its atom's shortest bond.", "A label such as Mn1 counts that element's sites, in the structure's order.", "The values with spin–orbit coupling rest on a further run, with no atom moved and the spins started along c. All the others leave it out.", "The polarisation is averaged over about 0.1 eV.", "Moments that are too large can reverse the polarisation's sign, as they do in iron.", "In our tests r²SCAN made most magnetic metals' net moments too large, a few by over half. A weak moment can be several times too large, and even a large one may not be real."], "caution": "Some of these results are doubtful; see the notes after them.", "structure": {"cell": {"a": 4.282, "b": 2.997, "c": 5.645, "beta": 90.34}, "sites": [["W", "1a", 0, 0, 0], ["Mn", "1a", 0.2521, 0, 0.4985], ["Mn", "1b", 0.4949, 0.5, 0.1523], ["Mn", "1b", 0.7514, 0.5, 0.6476], ["B", "1a", 0.4946, 0, 0.852], ["B", "1a", 0.7574, 0, 0.3655], ["B", "1b", 0.2789, 0.5, 0.7826], ["B", "1b", 0.9787, 0.5, 0.3024]], "relaxed_in": "r²SCAN", "starting_structure": "a calculated one from the Materials Project"}, "values": {"magnetic_order": "ferromagnetic", "kind_of_order_is_decided_in_this_method": true, "net_moment_μB_per_formula_unit": 7.18, "magnetisation_T": 1.15, "site_moments_μB": {"W": -0.04, "Mn1": 2.51, "Mn2": 2.54, "Mn3": 2.34, "B1": -0.06, "B2": -0.09, "B3": -0.07, "B4": -0.07}, "spin_polarisation_at_fermi_level_percent": 9, "with_spin_orbit": {"sizes_of_spin_moments_μB": {"Mn": {"from": 2.34, "to": 2.54}}, "net_spin_moment_μB_per_formula_unit": 7.18}, "without_it_on_the_same_k_points": {"sizes_of_spin_moments_μB": {"Mn": {"from": 2.34, "to": 2.54}}, "net_spin_moment_μB_per_formula_unit": 7.19}, "list_of_orders": [{"order": "parallel spins", "energy_meV_per_magnetic_atom": 0}, {"order": "spins opposed in none of the Mn1–Mn2 pairs at 2.68 Å, half of the Mn1–Mn3 pairs at 2.75 Å, none of the Mn2–Mn3 pairs at 3.00 Å and none at 3.06 Å", "energy_meV_per_magnetic_atom": 82}, {"order": "spins opposed in none of the Mn1–Mn2 pairs at 2.68 Å, none of the Mn1–Mn3 pairs at 2.75 Å, none of the Mn2–Mn3 pairs at 3.00 Å and all at 3.06 Å", "energy_meV_per_magnetic_atom": 85}, {"order": "spins opposed in all of the Mn1–Mn2 pairs at 2.68 Å, none of the Mn1–Mn3 pairs at 2.75 Å, all of the Mn2–Mn3 pairs at 3.00 Å and none at 3.06 Å", "energy_meV_per_magnetic_atom": 120}]}, "ground_state": {"method": "r²SCAN", "program": "dft", "energy_above_hull_meV_per_atom": 16}, "notes_on_the_results": {"notes": ["By their coarse meshes of k-points, the list's energies can be several meV off.", "This is the lowest state found from 30 collinear starts. The list's distances and energies, per Mn, are from rougher runs with fewer k-points, on the structure relaxed from parallel spins. With the two compared states relaxed and with the full k-points, the best other state lies 75 meV per Mn higher. The list leaves out further states, from +96 up."]}}